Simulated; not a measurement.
{"formula": "SrMnBi2", "space_group": "I4/mmm", "property": "relaxed structure and formation energy", "method": {"name": "r²SCAN+rVV10", "program": "our DFT code", "known_error": "On compounds with a large volume per atom in our tests, it missed measured formation enthalpies by 0.06 eV per atom and volumes by 1.7% on average. Its competing phases and elements may have used one too. Put on one zero, their energies agreed within 0.13 meV per atom in nine of ten, but about one magnetic run in fifty ended in another state."}, "notes": ["A learned potential took the relaxation's first steps, and DFT finished it. No distortion of lower symmetry was looked for, except any that an order of spins or orbitals brings, so the crystal may be unstable against one.", "The hull is built from a list of measured and predicted phases of these elements, in the same method. Most of those were relaxed by a learned potential and then loosely by DFT, which in a few left the potential's cell as it was.", "In our tests the cohesive energies of 22 transition metals missed by 0.4 eV per atom on average, and a compound carries its elements' errors in proportion.", "Without spin–orbit coupling, which lowers free atoms of Tl, Pb, Bi and Po, the cohesive energy is too high.", "A label such as Bi1 counts that element's sites, in the structure's order.", "A real form can lie above another if it is made at high pressure or temperature. DFT can also misrank two forms, as r²SCAN puts rutile above anatase, and hcp Co above bcc.", "r²SCAN+rVV10 can give a metal moments that are too large, or that the real one lacks, and can choose the wrong order."], "values": {"formation_energy_eV_per_atom": -0.593, "energy_above_hull_meV_per_atom": 12, "cohesive_energy_eV_per_atom": 3.22, "band_gap_eV": 0.0, "states_at_fermi_level_per_eV_per_atom": null, "unenhanced_sommerfeld_coefficient_mJ_per_K2_per_mol_of_atoms": null, "density_g_per_cm3": 7.78, "volume_Å3_per_atom": 29.9, "magnetic_order": "antiferromagnetic", "kind_of_order_is_decided_in_this_method": true, "net_moment_μB_per_formula_unit": 0.0, "formation_energy_with_spin_orbit_eV_per_atom": -0.578, "band_gap_with_spin_orbit_eV": 0.0, "states_at_fermi_level_with_spin_orbit_per_eV_per_atom": null, "dimensions_of_bonding": 3, "is_polar": false, "nearest_neighbours_Å": {"Mn–Bi": 2.85, "Bi–Bi": 3.21, "Sr–Bi": 3.5}, "neighbours": {"Sr": "8 Bi (4 at 3.50 and 4 at 3.51 Å) and 4 Mn at 3.88 Å", "Mn": "4 Bi at 2.85 Å, 4 Mn at 3.21 Å and 4 Sr at 3.88 Å", "Bi1": "4 Bi at 3.21 Å and 4 Sr at 3.50 Å", "Bi2": "4 Mn at 2.85 Å and 4 Sr at 3.51 Å"}, "lowest_mixture_of_other_formulas": [{"formula": "Sr2Bi3", "space_group": "Pnna", "share_of_atoms": 0.625, "formation_energy_eV_per_atom": -0.855, "structure_is_from": "the Materials Project"}, {"formula": "MnBi", "space_group": "P6_3/mmc", "share_of_atoms": 0.25, "formation_energy_eV_per_atom": -0.05, "structure_is_from": "the Materials Project"}, {"formula": "Mn", "share_of_atoms": 0.125}], "energy_above_that_mixture_meV_per_atom": -46}, "measured": ["Measured at an unlisted temperature: a = 4.580 Å and c = 23.130 Å (Zeitschrift für Naturforschung B 32, 383, 1977; COD 7221198). The relaxed volume is 1.4% smaller. In the measured cell, the relaxed fractional coordinates put every atom within 0.06 Å of its measured place.", "The measured magnetic order is antiferromagnetic, in a G-type pattern, by neutron diffraction (quoted by Zhang et al., Nature Communications, 2016).", "The measured ordered moment of its Mn atoms is 3.75 μB, at 10 K, by neutron diffraction, on a single crystal (Guo et al., arXiv:1311.0308, 2013).", "The measured Néel temperature is 295 K, by neutron diffraction, on a single crystal (Guo et al., arXiv:1311.0308, 2013).", "The measured direction of the moments is along c, at 10 K, by neutron diffraction, on a single crystal (Guo et al., arXiv:1311.0308, 2013).", "A real order can be non-collinear, or repeat over a longer distance than any of the few arrangements that are calculated.", "An ordered moment that is measured by neutrons includes the orbital part, and in an antiferromagnet is lowered by zero-point fluctuations of the spins, while a calculated one is the spin within a sphere.", "Measured: volume 30.32 Å³/atom (diffraction)."], "structure": {"cell": {"a": 4.54, "c": 23.213}, "sites": [["Sr", "4e", 0, 0, 0.1147], ["Mn", "4d", 0, 0.5, 0.25], ["Bi", "4c", 0, 0.5, 0], ["Bi", "4e", 0, 0, 0.3243]], "relaxed_in": "r²SCAN+rVV10", "before_relaxation": {"source": "a measured one from the Crystallography Open Database", "space_group": "I4/mmm", "cell": {"a": 4.58, "c": 23.13}, "sites": [["Sr", "4e", 0, 0, 0.1143], ["Mn", "4d", 0, 0.5, 0.25], ["Bi", "4c", 0, 0.5, 0], ["Bi", "4e", 0, 0, 0.3265]]}}, "notes_on_the_results": {"notes": ["The values with spin–orbit coupling rest on a further run, with no atom moved and the spins started along c. All the others leave it out. In our tests on six compounds, our DFT code and VASP differed by 0.01 eV per atom on average in the coupling's effect on the formation energy. Its states at the Fermi level have no value with spin–orbit coupling, since the further runs, on their own k-points, don't agree well enough with the ground state.", "The formation energy is relative to fcc Sr (ferromagnetic in r²SCAN+rVV10, unlike the real metal; the moments lower it by about 8 meV per atom), antiferromagnetic δ-Mn (lower in r²SCAN+rVV10 than its usual form) and rhombohedral Bi.", "The crystal lies 12 meV per atom above another structure of this formula, one from the Materials Project in space group I4/mmm too but with its atoms arranged differently. That structure has a formation energy of −0.605 eV per atom and 29.8 Å³ per atom, and is listed with 8 atoms in its primitive cell. On its own mesh of k-points, that structure's gap is 0.3 eV in r²SCAN+rVV10 (a full calculation may find another magnetic order, and a gap that differs by about 1 eV).", "The relaxed crystal is itself among the listed phases, one from the Materials Project, and the Materials Project or the COD lists a sample in its space group.", "It has no gap, as the valence and conduction bands overlap, by at least 0.21 eV.", "With spin–orbit coupling it has no gap, as the valence and conduction bands overlap by at least 0.07 eV. Without it there is none, as they overlap by at least 0.21 eV. The two overlaps come from different k-points, so a change in them needn't all be the coupling's.", "No value is given for the states at the Fermi level or the Sommerfeld coefficient, since the k-mesh may be too coarse for them."]}, "run_times": {"relaxation_and_ground_state": ["Our DFT code, r²SCAN+rVV10 single point, 4 runs (8 atoms, spin-polarised): from 11 s (49 k-points) to 20 s (243 k-points, light settings) on 4 vCPUs (AMD EPYC), summing to 62 s.", "Our DFT code, r²SCAN+rVV10 single point, 8 runs (spin-polarised): from 9 s (16 atoms, 100 k-points, light settings) to 20 s (16 atoms, 256 k-points) on 16 vCPUs (AMD EPYC), summing to 1.7 min.", "Our DFT code, r²SCAN+rVV10 relaxation, 3 runs (spin-polarised): from 16 s (8 atoms, 243 k-points, 6 steps) to 25 s (16 atoms, 98 k-points, 5 steps) on 16 vCPUs (AMD EPYC), summing to 59 s.", "Our DFT code, r²SCAN+rVV10 single point with band energies, 4 runs (8 atoms, 512 k-points, spin-polarised): from 21 s (bands at 25 k-points) to 62 s (bands at 315 k-points) on 16 vCPUs (AMD EPYC), summing to 2.3 min.", "Our DFT code, r²SCAN+rVV10 single point with density of states (8 atoms, 147 k-points, 1,176-point k-mesh for the density of states, spin-polarised): 32 s on 16 vCPUs (AMD EPYC).", "Our DFT code, r²SCAN+rVV10+SOC single point with density of states (8 atoms, 147 k-points, 1,176-point k-mesh for the density of states): 2.3 min on 16 vCPUs (AMD EPYC).", "Our DFT code, r²SCAN+rVV10+SOC single point with band energies, 2 runs (8 atoms, 147 k-points): 65 s (bands at 11 k-points) and 7.6 min (with a search for the band edges over many further k-points) on 16 vCPUs (AMD EPYC).", "Together these used 4.5 vCPU-hours."]}}